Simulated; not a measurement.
{"formula": "Ti2Fe2Ir2InGa", "space_group": "P-4m2", "property": "magnetic ground state among collinear orders", "method": {"name": "r²SCAN", "program": "dft", "known_error": "On metals of V to Ni other than oxides and halides in our tests, it told rightly whether a magnet has a net moment or is an antiferromagnet in 82 of 96, made strong magnets' net moments 14% too large on average, and gave moments to 13 of 22 that have no magnetic order. Its competing phases and elements may have used any of our builds. Put on one zero, their energies agreed within 0.13 meV per atom in nine of ten, but about one magnetic run in fifty ended in another state."}, "notes": ["The moments are spins alone, and a site's is that within a sphere whose radius is about 0.4 of its atom's shortest bond.", "The values with spin–orbit coupling rest on a further run, with no atom moved and the spins started along c. All the others leave it out.", "r²SCAN puts the magnetic metals Cr, Fe and Co too low in energy beside many of their compounds, so one that has been made can seem unstable, most of all where that element is among its competing phases.", "Plain r²SCAN's moments in the antiferromagnetic metals that we tested were about right where the measured ones are large, but 1 to 2 μB too high where those are about 2 μB or less. Plain r²SCAN also gives moments, small or large, to many metals that have no magnetic order."], "caution": "Some of these results are doubtful; see the notes after them.", "structure": {"cell": {"a": 4.373, "c": 6.115}, "sites": [["Ti", "1a", 0, 0, 0], ["Ti", "1c", 0.5, 0.5, 0.5], ["Fe", "2g", 0, 0.5, 0.262], ["Ir", "2g", 0, 0.5, 0.7324], ["In", "1b", 0.5, 0.5, 0], ["Ga", "1d", 0, 0, 0.5]], "relaxed_in": "r²SCAN", "starting_structure": "a calculated one from the Open Quantum Materials Database"}, "values": {"magnetic_order": "antiferromagnetic", "kind_of_order_is_decided_in_this_method": true, "net_moment_μB_per_formula_unit": 0.0, "site_moments_μB": {"Fe": [2.62, -2.62], "Ir": [0.1, -0.1]}, "with_spin_orbit": {"sizes_of_spin_moments_μB": {"Fe": 2.62}}, "without_it_on_the_same_k_points": {"sizes_of_spin_moments_μB": {"Fe": 2.62}}, "list_of_orders": [{"order": "the ground state's order (spins opposed in all of the Fe–Fe pairs at 4.26 Å, all at 4.44 Å and none at 6.09 Å)", "energy_meV_per_magnetic_atom": -133}, {"order": "spins opposed in half of the Fe–Fe pairs at 4.26 Å, half at 4.44 Å and none at 6.09 Å", "energy_meV_per_magnetic_atom": -79}, {"order": "spins opposed in half of the Fe–Fe pairs at 4.26 Å, half at 4.44 Å and all at 6.09 Å", "energy_meV_per_magnetic_atom": -64}, {"order": "spins opposed in none of the Fe–Fe pairs at 4.26 Å, all at 4.44 Å and all at 6.09 Å", "energy_meV_per_magnetic_atom": -60}, {"order": "parallel spins on Fe with Ti1 opposed", "energy_meV_per_magnetic_atom": 0}]}, "ground_state": {"method": "r²SCAN", "program": "dft", "energy_above_hull_meV_per_atom": 97}, "notes_on_the_results": {"notes": ["By their coarse meshes of k-points, the list's energies can be several meV off.", "Spins are opposed in all of the Fe–Fe pairs at 4.25 Å and in none at 4.37 Å. The spins form alternating (001) layers, 2.9 to 3.2 Å apart.", "This is the lowest state found from ten collinear starts. The list's distances and energies, per Fe, are from rougher runs with fewer k-points, on the structure relaxed from parallel spins. With the two compared states relaxed and with the full k-points, this state lies 135 meV per Fe below the state whose large Fe spins are parallel. The list leaves out further states, from −43 up."]}}